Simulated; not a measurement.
{"formula": "Sm", "space_group": "R-3m", "property": "relaxed structure and ground state", "method": {"name": "MS2", "program": "VASP 6.6.1", "in_general": "The crystal is relaxed with density functional theory in VASP, a plane-wave PAW code, using MS2, a meta-GGA functional, with spin. DFT starts from a learned potential's guess (PET-MAD or PET-OMat) where that lies near the starting structure, and from the starting structure too where the guess goes far. A few collinear magnetic orders are tried wherever a moment survives, and the relaxation keeps the starting symmetry unless such an order lowers it. All this is at 0 K, for perfectly ordered crystals, without zero-point energy, spin–orbit coupling, a Hubbard U or long-range dispersion forces. VASP gives the energies, forces and stresses, and our own optimiser moves the atoms and the cell, with the stress corrected for the finite cutoff. In our tests, runs on one structure settled in states up to 0.17 eV per atom apart, and volumes were up to 8% too small.", "caveats": ["Holding 4f in the core can leave false steps in formation energy against La and Lu, which keep it in the valence. We haven't measured them in MS2. A frozen 4f shell overstates the lanthanides' contraction. In our r²SCAN tests against measured cells, insulators' volumes were typically 2% too large with Pr or Nd and 1 to 2% too small with Dy to Tm, against 0.5% too large with Y, La or Lu.", "Our PAW files hold the 4f electrons of Sm in the core, as those of a trivalent ion, so its 4f moments and levels are left out unless a method treats that shell by name."]}, "notes": ["Sm is calculated as trivalent, with its 4f electrons held in the core, so their moment and levels are left out.", "Holding 4f in the core can leave false steps in formation energy against La and Lu, which keep it in the valence. We haven't measured them in MS2. A frozen 4f shell overstates the lanthanides' contraction. In our r²SCAN tests against measured cells, insulators' volumes were typically 2% too large with Pr or Nd and 1 to 2% too small with Dy to Tm, against 0.5% too large with Y, La or Lu."], "values": {"volume_Å3_per_atom": 32.0, "density_g_per_cm3": 7.8, "formation_energy_eV_per_atom": 0.0, "band_gap_eV": 0.0, "magnetic_order_without_4f_moments": "none"}, "structure": {"cell": {"a": 3.587, "c": 25.853}, "sites": [["Sm", "3a", 0, 0, 0], ["Sm", "6c", 0, 0, 0.2226]], "relaxed_in": "MS2", "starting_structure": "a measured one from the Crystallography Open Database", "before_relaxation": {"space_group": "R-3m", "cell": {"a": 3.621, "c": 26.249}, "sites": [["Sm", "3a", 0, 0, 0], ["Sm", "6c", 0, 0, 0.2222]]}}, "measured": ["Measured at an unlisted temperature: a = 3.621 Å and c = 26.249 Å (Daane et al., Acta Crystallographica, 1954; COD 9014498). The relaxed volume is 3.4% smaller. In the measured cell, the relaxed fractional coordinates put every atom within 0.01 Å of its measured place."], "notes_on_the_results": {"notes": ["Relaxed Sm: space group R-3m, 3 atoms in the primitive cell, 32.00 Å³ per atom, 7.80 g/cm³", "Neighbours: Sm1 has 12 Sm (6 at 3.53 and 6 at 3.59 Å) [cuboctahedron]. Sm2 has 12 Sm (3 at 3.53, 3 at 3.56 and 6 at 3.59 Å) [anticuboctahedron].", "Formation energy: 0.000 eV per atom, from rhombohedral Sm (space group R-3m).", "Magnetism: no moments. No lower state came from starting with parallel or opposed spins. Sm's 4f moment is left out, since its 4f electrons are held in the core.", "Band gap (MS2): none, so it is a metal. The density of states at the Fermi level, averaged over about 0.1 eV, is 1.15 per eV per atom."]}, "run_times": {"this_calculation": ["VASP, MS2 single point, 6 runs (3 atoms, light settings): from 20 s (64 k-points, spin-polarised) to 44 s (338 k-points, spin-polarised) on 4 vCPUs, summing to 3.1 min.", "VASP, MS2 single point (6 atoms, 196 k-points, spin-polarised, light settings): 94 s on 16 vCPUs (AMD EPYC).", "The learned potential PET-OMat, finite-difference Hessian to precondition DFT's relaxation, 2 runs (3 atoms): 8 to 12 s each on 4 vCPUs.", "VASP, MS2 relaxation (3 atoms, 242 k-points, 4 steps): 87 s on 4 vCPUs (AMD EPYC).", "VASP, MS2 relaxation (3 atoms, 1,250 k-points, 4 steps): 1.9 min on 16 vCPUs (AMD EPYC).", "VASP, MS2 single point with band energies (3 atoms, 578 k-points, bands at 144 k-points): 1.8 min on 4 vCPUs (AMD EPYC).", "Together these used 81 vCPU-minutes."]}}